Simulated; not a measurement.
{"formula": "Eu3CdO", "space_group": "Pm-3m", "property": "Bader charges", "method": {"name": "r²SCAN+rVV10, with Bader's analysis of the density", "program": "our DFT code", "known_error": "In our tests on over 100 crystals, our DFT code's and VASP's mean charges of an element differed by 0.01 e in the median, and by about 0.3 e at most, in perchlorates, where our DFT code's match a calculation with all the electrons."}, "notes": ["A Bader charge is not an oxidation state: in a salt it's usually smaller, and in an alloy it also counts how the atoms share the space.", "Our own script averages the atoms' charges, and gives any maximum of the density on a bond between two like atoms of a non-metal or metalloid to those atoms.", "Electrons between the atoms, as in an electride, count as an atom's unless the density has a maximum there.", "The remaining notes are on the crystal's structure and ground state.", "r²SCAN puts Eu's filled 4f levels too high, which narrows the gap of a compound of divalent Eu or closes it, and its volume can be 5% too small. It also binds trivalent Eu too weakly, by about 0.6 eV for each Eu atom beyond its usual error, in our test against measurement."], "caution": "The crystal's structure or ground state is in some doubt; see the notes after the results.", "structure": {"cell": {"a": 5.003}, "sites": [["Eu", "3c", 0, 0.5, 0.5], ["Cd", "1a", 0, 0, 0], ["O", "1b", 0.5, 0.5, 0.5]], "relaxed_in": "r²SCAN+rVV10", "starting_structure": "a calculated one from the Alexandria database"}, "values": {"mean_charges_e": {"Eu": 1.08, "Cd": -1.75, "O": -1.48}, "mean_basin_volumes_Å3": {"Eu": 23.0, "Cd": 42.6, "O": 13.7}}, "ground_state": {"method": "r²SCAN+rVV10", "program": "our DFT code", "energy_above_hull_meV_per_atom": 0, "magnetic_order": "ferromagnetic"}, "notes_on_the_results": {"notes": ["The remaining notes are on the crystal's structure and ground state.", "r²SCAN+rVV10 can choose the wrong magnetic order in a metal."]}, "run_times": {"this_property": ["Our DFT code, r²SCAN+rVV10 single point with Bader charges (5 atoms, 1,024 k-points, spin-polarised): 35 s on 4 vCPUs (AMD EPYC)."]}}